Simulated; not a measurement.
{"formula": "Rh4AuGa3", "space_group": "P4/mmm", "property": "orbital make-up of the electronic states", "method": {"name": "r²SCAN, with Löwdin's projections of the states", "program": "our DFT code", "known_error": "In our tests on 61 crystals, our DFT code and VASP agreed within 0.05 eV on a centre and 1 point on a share nine times in ten, but another choice of orbitals often changes a share by 10 to 60% of itself, and typically moves a centre by 0.1 eV, or by 0.3 for an early metal's d and 0.7 for a metal's p."}, "notes": ["Our DFT code projects the states on free atoms' orbitals, made orthogonal by Löwdin's method, and our own script averages over energy, so counts and shares are approximate.", "A shell's centre is the mean energy of the middle 80% of its filled states, over all its element's atoms, and its marks are the means around their 10% and 90% points. Its count includes its share of the bonds, so a formally empty shell has one too.", "Energies are from the Fermi level, and states are counted down to −12 eV, or −17 for Ga 4s and Ga 4p. A shell may have gaps between its marks, so its centre is a mean and needn't be a level. Weight in a distant band can pull a mark far out, and the centre too.", "Densities of states are of both spins, and are converged to about 5%, except beside narrow peaks and in dips. Those at the Fermi level are averaged over about 0.1 eV, so beside a steep edge they take in its tail.", "The rest of the states lies in shells that aren't named, such as most elements' outer s, or in no orbital, as between the atoms. Most metals' empty p shells aren't projected on, so their neighbours' counts and shares take in part of that weight.", "These states are calculated without spin–orbit coupling, which would split Au 5d."], "structure": {"cell": {"a": 4.244, "c": 6.288}, "sites": [["Rh", "4i", 0, 0.5, 0.2677], ["Au", "1a", 0, 0, 0], ["Ga", "1b", 0, 0, 0.5], ["Ga", "1c", 0.5, 0.5, 0], ["Ga", "1d", 0.5, 0.5, 0.5]], "relaxed_in": "r²SCAN", "starting_structure": "a calculated one from the Alexandria database"}, "values": {"filled_shells": {"Rh 4d": {"electrons_per_atom": 8.4, "centre_eV": -2.45, "lower_mark_eV": -5.2, "upper_mark_eV": -0.7}, "Au 5d": {"electrons_per_atom": 9.6, "centre_eV": -4.53, "lower_mark_eV": -5.8, "upper_mark_eV": -1.5}, "Ga 4s": {"electrons_per_atom": 1.1, "centre_eV": -7.47, "lower_mark_eV": -9.5, "upper_mark_eV": -3.4}, "Ga 4p": {"electrons_per_atom": 2.0, "centre_eV": -4.24, "lower_mark_eV": -7.7, "upper_mark_eV": -1.4}}, "states_at_the_fermi_level_per_eV_per_atom": 0.42, "mean_states_per_eV_per_atom_in_ranges_from_the_fermi_level": {"−1.5 to 0 eV": 0.94, "−0.3 to 0 eV": 0.75, "0 to 0.3 eV": 0.28, "0 to 1.5 eV": 0.36}, "shares_at_the_fermi_level_percent": {"Rh 4d": 80, "Ga 4p": 8, "Au 5d": 7, "Ga 4s": 1, "the rest": 4}, "states_at_the_fermi_level_per_eV_per_atom_of_its_element": {"Rh 4d": 0.67, "Au 5d": 0.24, "Ga 4s": 0.014, "Ga 4p": 0.085}}, "ground_state": {"method": "r²SCAN", "program": "our DFT code", "energy_above_hull_meV_per_atom": 50, "magnetic_order": "none"}, "notes_on_the_results": {"notes": ["Within 1.5 eV of the Fermi level the density of states, per eV and atom and averaged over about 0.1 eV, is highest (1.58) at the lower end of that range. Within 1.5 eV of the Fermi level it is lowest (0.20) at +0.30 eV."]}, "run_times": {"this_property": ["Our DFT code, r²SCAN single point with density of states (8 atoms, 486 k-points, 2,816-point k-mesh for the density of states): 13 s on 16 vCPUs (AMD EPYC)."]}}